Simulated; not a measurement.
{"formula": "Na6CuF12", "space_group": "R-3", "property": "band gap", "method": {"name": "HSE06, without phonons or spin–orbit coupling", "program": "dft", "known_error": "In our tests on 44 magnetic insulators of 3d metals, HSE06 missed the measured gap, mostly an edge of absorption, by 0.7 eV on average, and was usually too wide."}, "notes": ["The least direct gap is taken within one spin.", "HSE06 can hold up moments and open a false gap in a compound of more than divalent copper that is really a metal.", "Excitations within a partly filled d shell can absorb light far below this gap.", "Coordinates of k are in the reciprocal axes of the conventional cell.", "The remaining notes are on the crystal's structure and ground state.", "r²SCAN can choose the wrong magnetic order, or give one to a crystal that really has none."], "caution": "The crystal's structure or ground state is in some doubt; see the notes after the results.", "structure": {"cell": {"a": 9.657, "c": 9.153}, "sites": [["Na", "18f", 0.0563, 0.4745, 0.3252], ["Cu", "3a", 0, 0, 0], ["F", "18f", 0.042, 0.1823, 0.8889], ["F", "18f", 0.0802, 0.2501, 0.3943]], "relaxed_in": "r²SCAN", "starting_structure": "a calculated one from the Alexandria database"}, "values": {"band_gap_eV": 2.69, "gap_type": "between opposite spins", "valence_top_at": "zone-boundary point k = (0.5, 0.5, 0)", "conduction_bottom_at": "zone-boundary point k = (0, 1, 0.5)", "least_direct_gap_eV": 3.09, "least_direct_gap_at": "zone-boundary point k = (0, 1, 0.5)"}, "ground_state": {"method": "r²SCAN", "program": "dft", "energy_above_hull_meV_per_atom": 31, "band_gap_eV": 0.53, "magnetic_order": "ferromagnetic"}, "notes_on_the_results": {"notes": ["The valence top is in the majority spin, and the conduction bottom in the other.", "The remaining notes are on the crystal's structure and ground state.", "The gap depends on the magnetic order: on the k-points of the final runs in r²SCAN, an order with opposed spins at +15.7 meV per Cu has a gap about 0.4 eV wider than the given order's."]}, "run_times": {"this_property": ["HSE06 single point with band energies (19 atoms, 54 k-points, bands at 3 k-points, spin-polarised): 1.8 min on 16 vCPUs (Intel Xeon)."]}}